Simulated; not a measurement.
{"formula": "Hf2Ni2InBi", "space_group": "I-42d", "property": "dielectric response", "method": {"name": "r²SCAN perturbation theory, at 0 K", "program": "dft", "known_error": "In our tests of r²SCAN on salts of Pb or Bi, without spin–orbit coupling, the static permittivity was typically 17% from the measured one and up to 68% (12 crystals), and the electronic permittivity was typically 26% too low where it was over 10 (6 crystals)."}, "notes": ["The indices and the reflectance, at normal incidence, hold well below the gap and above the vibrations, and the polarisability is by Clausius and Mossotti's relation. A single permittivity is a mean over directions, and the single index and the reflectance follow from the mean electronic permittivity. The principal indices are listed lowest first, and the birefringence is their spread.", "Tensors have x along a and y in the plane of a and b, and a Born tensor is that of the atom at its site's listed position, with a row for each direction of the field.", "The listed frequencies are harmonic, at Γ and transverse, with each degenerate set given once. Stability away from Γ wasn't calculated.", "The static permittivity is for a cell that keeps its shape, so it leaves out any part from a piezoelectric strain.", "The remaining notes are on the crystal's structure and ground state.", "Without spin–orbit coupling, the gap in r²SCAN of a compound of Pb, Bi or Po can be far wider than the real one, as it is in PbTe and Bi₂Te₃."], "caution": "Some of these results are doubtful; see the notes after them.", "structure": {"cell": {"a": 6.136, "c": 12.3}, "sites": [["Hf", "8c", 0, 0, 0.2438], ["Ni", "8d", 0.2511, 0.25, 0.125], ["In", "4a", 0, 0, 0], ["Bi", "4b", 0, 0, 0.5]], "relaxed_in": "r²SCAN", "starting_structure": "a calculated one from the Open Quantum Materials Database"}, "values": {"static_permittivity": 25.9, "electronic_permittivity": 20.6, "ionic_permittivity": 5.29, "refractive_index": 4.54, "principal_refractive_indices": [4.529, 4.529, 4.554], "birefringence": 0.024, "reflectance_below_the_gap": 0.408, "electronic_polarisability_Å3_per_formula_unit": 24.0, "static_permittivity_tensor": [[25.8, 0, 0], [0, 25.8, 0], [0, 0, 26.1]], "electronic_permittivity_tensor": [[20.5, 0, 0], [0, 20.5, 0], [0, 0, 20.7]], "born_charges_e": [{"site": "Hf", "mean": 2.73, "tensor": [[2.89, 0.45, 0], [0.37, 2.6, 0], [0, 0, 2.71]]}, {"site": "Ni", "mean": -3.63, "tensor": [[-3.64, 0, 0], [0, -3.63, -0.19], [0, -0.5, -3.63]]}, {"site": "In", "mean": 0.71, "tensor": [[0.74, 0.07, 0], [-0.07, 0.74, 0], [0, 0, 0.64]]}, {"site": "Bi", "mean": 1.09, "tensor": [[1.04, -0.12, 0], [0.12, 1.04, 0], [0, 0, 1.19]]}], "infrared_active_frequencies_cm-1": [77, 80, 88, 114, 143, 148, 155, 163, 174, 209, 212, 216, 216, 226], "permittivity_that_each_adds": [0.0, 0.01, 0.0, 0.0, 0.0, 0.0, 0.38, 0.24, 0.01, 0.01, 0.13, 1.49, 2.97, 0.04], "other_optical_frequencies_cm-1": [75, 121, 126, 126, 180, 205, 205, 227, 228], "highest_polar_longitudinal_frequency_cm-1": 240}, "ground_state": {"method": "r²SCAN", "program": "dft", "energy_above_hull_meV_per_atom": 0, "magnetic_order": "none"}, "notes_on_the_results": {"notes": ["The k-mesh may be coarse for the vibrations. It wasn't refined further, since a small error in their forces would change the static permittivity by under 4%.", "The least direct gap is only 0.41 eV in r²SCAN, whose gaps are usually too narrow, and spin–orbit coupling is left out, so the electronic permittivity and the figures that follow from it may be far off.", "Of the 5.29 that the ions add to the mean permittivity, 2.97 comes from the vibration at 216 cm⁻¹ (kinetic energy 85% Ni) and 1.49 from that at 216 cm⁻¹ (82% Ni and 12% In). The lowest vibration that adds 0.1 or more is at 155 cm⁻¹ (46% Hf, 35% In and 15% Bi), and adds 0.38. The polar vibrations' mean frequency, weighted by what each adds and taken over inverse squares, is 206 cm⁻¹.", "The lowest optical vibration's kinetic energy is 54% Hf, 35% Bi and 11% In, and the highest one's 100% Ni."]}, "run_times": {"this_property": ["r²SCAN DFPT Γ-point phonons, permittivity and Born charges with their ground state (12 atoms, 200 k-points, further k-points of its own for the field's response): 4.9 min on 16 vCPUs (Intel Xeon)."]}}